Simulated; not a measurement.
{"material": "amorphous SiO₂/largely crystalline HfO₂ with an oxide layer of 50% Sc and 50% Sr", "family": "dipole layers between amorphous silica and largely crystalline hafnia", "design": {"dopant": "Sr", "codopant": "Sc", "share": 50}, "added_cations_1e14_per_cm2": {"Sc": 3.63, "Sr": 3.63}, "method": "Learned potentials made this structure. NEP89 quenched the two films, and PET-MAD relaxed them, and then, with every mass set to 25 u, melted the middle of the stack at 5000 K, held it at 3200 K for 4.5 ps, cooled it to 1400 K in 9 ps and then to 100 K, and relaxed it. r²SCAN at 500 eV (PAW, Γ point, dipole correction) then relaxed it for up to 12 steps, towards 0.12 eV/Å. Atoms tagged 0 stayed where the potentials put them, and those tagged 2 moved as one body. The undoped stacks' and crystalline oxides' values were calculated beforehand in the DFT code, with the same PAW files. A threshold shift is the vacuum step of a blank, which is the same stack with a layer of HfO₂, less this stack's.", "check_against_measurements": "This method missed its check: for six elements, differences between mean shifts were 0.32 V off, where 0.25 was allowed and predicting no change gives 0.44. That supports a large change's direction, and not its size. The other quantities are unchecked. Measured with Sc alone, in other stacks: −0.05 V for a whole film of its oxide, with fixed charge taken out (Adachi et al., ECS Transactions 11(4), 157, 2007). Measured with Sr alone, in other stacks: the most negative of five caps of unknown dose (Kirsch et al., Applied Physics Letters, 2008), whose shifts were 0.25 to 0.6 V in size (Sivasubramani et al., VLSI Symposium 2007).", "limits": "There is no silicon channel, gate metal or fixed charge, and the layer was put at the interface by hand. The potentials have no explicit long-range electrostatics. PET-MAD's energies favour large dipoles more than r²SCAN's do, so it probably exaggerates differences between layers. The slab's free faces can set its gap. The melt's height is fixed by an assumed volume for each oxide, which the added thickness mostly repeats.", "note": "This is one small glass. Its step scatters from glass to glass by 0.6 to 1.2 V, depending on the layer, so only the mean of many is a prediction. A state's shares are as the DFT code divides it among the atoms, and another division would give other shares.", "zero_of_the_shifts": "The blank only adds HfO₂ to HfO₂, which should shift nothing, yet its vacuum step lies 0.26 ± 0.05 V from that of the stack with no layer, for an unknown cause. So the zero of these shifts is unsure by about that much, and those from the blank were mostly more negative than the measured ones.", "threshold_shift_of_all_cells_V": {"mean": -0.715, "standard_error": 0.079, "cells": 128, "mean_from_the_stack_with_no_layer": -0.45}, "r2SCAN": {"vacuum_step_hafnia_less_silica_eV": -0.632, "slab_gap_eV": 4.263, "highest_filled_state_shares": {"O": 0.96, "Si": 0.0, "Hf": 0.04, "Sr": 0.0, "Sc": 0.0}, "lowest_empty_state_shares": {"O": 0.42, "Si": 0.0, "Hf": 0.53, "Sr": 0.01, "Sc": 0.03}, "threshold_shift_V": -0.991, "largest_force_left_eV_per_angstrom": 0.229, "dopants": {"Sc": {"effective_coordination_number": 4.4, "oxygen_bond_angstrom": 2.024, "share_of_its_oxygens_on_Si": 0.4, "share_of_its_oxygens_on_Hf": 0.6}, "Sr": {"effective_coordination_number": 5.18, "oxygen_bond_angstrom": 2.509, "share_of_its_oxygens_on_Si": 0.47, "share_of_its_oxygens_on_Hf": 0.53}}, "Si_O_Si_bridges": 43, "oxygens_on_one_Si": 10, "O_O_bonds": 0}, "structure_from_the_learned_potentials": {"cell_angstrom": [10.5, 10.5, 29.0], "elements": "O Si O Si O O O Si Si Si Si O O O O O O O Si O O O O O O O O Si Si O O O Si Si Si Si O O O O O Si O Si Si O O Si O O O Si Si Si O O Si O O O O O O O O O O Si Si O O Si O O O O Hf O Hf O Hf O O O O O O O Hf O O O O Hf O Hf Hf Hf Hf Hf O O O O O O O O Hf Hf O O O O O O O O Hf Hf O O Hf O Hf O O Hf O Hf O Hf O O Hf O Hf O Hf Hf O Hf O O O Sr O Sr O O O Sc O Sc Sc Sc O Sr Sr O O O", "tags": "111000110111011110001100110111010010110011110001111000000001000001000001122112111111121221121221221122221211112111222112122222222112112122121122111111111111111111", "positions_angstrom": [[6.0, 4.208, 11.88], [3.174, 2.164, 12.358], [6.27, 2.849, 9.613], [8.991, 2.382, 6.523], [5.299, 9.043, 7.422], [9.316, 6.219, 5.437], [2.296, 0.814, 12.763], [8.385, 0.962, 11.898], [4.609, 7.704, 8.005], [2.267, 5.024, 11.555], [6.112, 8.942, 16.29], [1.74, 10.457, 10.371], [9.418, 9.768, 7.785], [9.604, 1.775, 12.521], [7.044, 5.433, 9.886], [3.26, 6.312, 11.669], [4.511, 4.912, 9.722], [3.86, 3.095, 8.311], [1.38, 1.75, 6.882], [6.755, 5.609, 5.43], [3.41, 7.722, 17.541], [4.405, 7.744, 9.641], [10.026, 8.776, 5.436], [5.055, 3.831, 6.171], [8.219, 6.979, 18.589], [8.334, 1.33, 10.309], [8.08, 2.36, 7.877], [4.136, 7.656, 11.262], [9.793, 5.754, 11.692], [9.287, 7.288, 12.105], [10.437, 7.407, 7.635], [6.965, 1.274, 12.619], [5.292, 5.45, 6.103], [2.692, 6.386, 6.454], [2.709, 0.976, 9.575], [8.342, 5.941, 9.063], [5.471, 7.789, 12.126], [9.589, 5.596, 10.076], [0.071, 2.704, 6.796], [8.96, 0.892, 5.819], [2.031, 4.504, 10.023], [1.98, 9.968, 11.883], [0.848, 5.586, 12.104], [9.817, 8.771, 11.636], [9.948, 10.167, 6.287], [8.339, 5.241, 7.622], [8.464, 3.611, 5.604], [7.324, 1.705, 9.13], [8.637, 9.817, 11.945], [0.706, 9.128, 12.405], [4.43, 2.062, 13.392], [4.161, 2.634, 6.789], [5.199, 0.071, 7.937], [8.218, 5.172, 6.003], [0.951, 0.298, 6.284], [2.693, 2.35, 6.117], [10.4, 7.28, 6.004], [2.547, 5.174, 7.547], [3.906, 0.121, 8.916], [10.239, 8.666, 10.074], [8.208, 7.57, 8.904], [5.4, 6.366, 7.47], [3.919, 6.022, 5.42], [6.625, 0.3, 8.645], [1.715, 1.569, 8.446], [3.37, 1.948, 10.734], [4.995, 1.237, 6.811], [9.597, 8.398, 8.635], [3.162, 4.442, 8.875], [3.12, 7.67, 7.348], [1.366, 6.71, 5.603], [5.935, 4.303, 10.267], [7.454, 4.767, 16.814], [1.624, 9.658, 23.576], [1.624, 6.16, 23.58], [0.25, 2.252, 19.873], [4.03, 4.354, 19.39], [1.622, 2.657, 23.576], [7.895, 2.776, 17.093], [10.029, 10.355, 14.778], [2.134, 1.021, 19.54], [6.089, 7.45, 16.988], [2.461, 3.139, 19.2], [2.576, 9.447, 19.275], [5.601, 4.76, 14.626], [4.029, 4.41, 21.566], [8.034, 9.332, 19.81], [9.278, 4.416, 21.565], [2.774, 7.908, 23.152], [1.123, 0.704, 17.905], [0.187, 9.801, 20.013], [9.282, 7.908, 21.567], [9.484, 9.333, 17.787], [2.771, 0.908, 23.149], [6.549, 0.91, 21.763], [3.363, 7.591, 19.528], [0.188, 9.658, 22.046], [5.439, 6.16, 22.051], [6.58, 8.183, 19.05], [9.63, 8.091, 19.503], [9.275, 0.914, 21.564], [1.304, 4.41, 21.762], [9.315, 9.662, 23.514], [9.313, 2.662, 23.516], [5.332, 9.582, 19.915], [9.316, 6.16, 23.522], [7.702, 1.632, 18.982], [9.314, 3.909, 18.302], [2.814, 9.678, 17.102], [9.483, 8.851, 15.891], [6.553, 4.411, 21.76], [4.687, 9.422, 15.687], [0.012, 6.242, 19.922], [5.228, 6.536, 19.734], [4.025, 0.909, 21.566], [6.876, 6.159, 23.579], [4.066, 9.661, 23.524], [2.518, 0.664, 15.704], [0.624, 4.371, 19.188], [8.02, 0.91, 23.148], [2.562, 5.789, 19.607], [4.066, 6.157, 23.52], [8.025, 7.909, 23.15], [1.308, 7.909, 21.76], [2.771, 4.407, 23.15], [6.872, 2.662, 23.577], [6.556, 7.908, 21.762], [5.435, 2.661, 22.05], [6.874, 9.658, 23.577], [9.454, 0.684, 19.017], [0.758, 5.25, 17.46], [5.436, 9.658, 22.051], [5.231, 2.728, 19.89], [6.026, 2.029, 17.089], [0.186, 2.66, 22.047], [9.693, 6.878, 15.724], [8.023, 4.41, 23.15], [1.3, 0.909, 21.76], [0.578, 1.104, 15.851], [0.188, 6.161, 22.05], [4.316, 4.582, 17.446], [5.75, 0.993, 18.864], [4.03, 7.915, 21.569], [4.062, 2.659, 23.518], [7.356, 8.964, 15.235], [6.952, 6.278, 13.106], [0.542, 2.892, 15.058], [5.4, 10.016, 13.343], [9.381, 1.421, 17.053], [1.178, 8.833, 16.308], [2.611, 3.709, 12.477], [5.715, 5.51, 16.441], [3.299, 8.994, 11.858], [9.155, 5.68, 17.314], [6.218, 3.083, 13.527], [9.526, 3.178, 13.838], [7.871, 2.878, 14.907], [1.745, 6.582, 15.916], [3.877, 2.524, 16.139], [6.428, 9.78, 17.66], [3.778, 0.912, 18.213], [8.935, 4.801, 12.654]]}, "structure_after_r2SCAN": {"cell_angstrom": [10.5, 10.5, 29.0], "elements": "O Si O Si O O O Si Si Si Si O O O O O O O Si O O O O O O O O Si Si O O O Si Si Si Si O O O O O Si O Si Si O O Si O O O Si Si Si O O Si O O O O O O O O O O Si Si O O Si O O O O Hf O Hf O Hf O O O O O O O Hf O O O O Hf O Hf Hf Hf Hf Hf O O O O O O O O Hf Hf O O O O O O O O Hf Hf O O Hf O Hf O O Hf O Hf O Hf O O Hf O Hf O Hf Hf O Hf O O O Sr O Sr O O O Sc O Sc Sc Sc O Sr Sr O O O", "tags": "111000110111011110001100110111010010110011110001111000000001000001000001122112111111121221121221221122221211112111222112122222222112112122121122111111111111111111", "positions_angstrom": [[5.922, 4.104, 11.816], [3.066, 2.11, 12.265], [6.233, 2.841, 9.539], [8.991, 2.382, 6.523], [5.299, 9.043, 7.422], [9.316, 6.219, 5.437], [2.102, 0.831, 12.648], [8.279, 0.859, 11.888], [4.609, 7.704, 8.005], [2.192, 4.984, 11.527], [5.641, 8.25, 15.827], [1.718, 10.378, 10.303], [9.418, 9.768, 7.785], [9.439, 1.529, 12.78], [7.045, 5.406, 9.87], [3.142, 6.292, 11.608], [4.5, 4.93, 9.702], [3.86, 3.095, 8.311], [1.38, 1.75, 6.882], [6.755, 5.609, 5.43], [3.065, 6.736, 16.881], [4.342, 7.739, 9.61], [10.026, 8.776, 5.436], [5.055, 3.831, 6.171], [7.646, 6.102, 18.218], [8.335, 1.414, 10.345], [8.08, 2.36, 7.877], [4.062, 7.602, 11.217], [9.725, 5.674, 11.67], [9.263, 7.209, 12.139], [10.437, 7.407, 7.635], [6.83, 1.156, 12.527], [5.292, 5.45, 6.103], [2.692, 6.386, 6.454], [2.678, 0.925, 9.551], [8.342, 5.941, 9.063], [5.42, 7.654, 12.02], [9.603, 5.598, 10.042], [0.071, 2.704, 6.796], [8.96, 0.892, 5.819], [2.004, 4.459, 9.997], [1.918, 9.915, 11.834], [0.773, 5.481, 12.124], [9.751, 8.702, 11.627], [9.948, 10.167, 6.287], [8.339, 5.241, 7.622], [8.464, 3.611, 5.604], [7.323, 1.712, 9.133], [8.517, 9.727, 11.744], [0.641, 9.104, 12.357], [4.277, 1.871, 13.305], [4.161, 2.634, 6.789], [5.199, 0.071, 7.937], [8.218, 5.172, 6.003], [0.951, 0.298, 6.284], [2.693, 2.35, 6.117], [10.4, 7.28, 6.004], [2.547, 5.174, 7.547], [3.906, 0.121, 8.916], [10.241, 8.585, 10.077], [8.208, 7.57, 8.904], [5.4, 6.366, 7.47], [3.919, 6.022, 5.42], [6.625, 0.3, 8.645], [1.715, 1.569, 8.446], [3.315, 1.936, 10.671], [4.995, 1.237, 6.811], [9.597, 8.398, 8.635], [3.162, 4.442, 8.875], [3.12, 7.67, 7.348], [1.366, 6.71, 5.603], [5.921, 4.284, 10.225], [6.341, 3.902, 16.932], [0.978, 8.792, 22.973], [0.979, 5.295, 22.978], [-0.484, 1.354, 19.261], [3.245, 3.401, 18.778], [0.976, 1.792, 22.974], [7.13, 2.012, 16.81], [9.399, 9.525, 14.365], [1.337, 0.048, 18.886], [5.733, 6.764, 16.52], [1.687, 2.236, 18.572], [1.878, 8.438, 18.475], [5.255, 4.544, 14.411], [3.383, 3.545, 20.964], [7.546, 8.548, 19.238], [8.632, 3.55, 20.963], [2.128, 7.043, 22.549], [0.378, -0.18, 17.24], [-0.365, 9.015, 19.408], [8.636, 7.042, 20.964], [8.973, 8.354, 17.191], [2.125, 0.043, 22.546], [5.903, 0.045, 21.16], [2.855, 6.727, 18.9], [-0.458, 8.793, 21.444], [4.793, 5.294, 21.448], [6.067, 7.372, 18.547], [9.138, 7.206, 18.912], [8.629, 0.049, 20.961], [0.658, 3.545, 21.159], [8.669, 8.797, 22.912], [8.667, 1.797, 22.914], [4.662, 8.692, 19.312], [8.67, 5.294, 22.92], [6.965, 0.806, 18.529], [8.543, 3.108, 17.86], [2.253, 8.691, 16.39], [9.203, 7.852, 15.344], [5.907, 3.546, 21.158], [4.173, 8.735, 15.303], [-0.562, 5.377, 19.395], [4.686, 5.709, 19.105], [3.379, 0.044, 20.964], [6.23, 5.294, 22.977], [3.42, 8.795, 22.922], [1.708, -0.331, 15.108], [-0.172, 3.526, 18.592], [7.374, 0.045, 22.546], [1.961, 4.986, 18.955], [3.42, 5.292, 22.917], [7.379, 7.044, 22.548], [0.662, 7.044, 21.158], [2.125, 3.542, 22.548], [6.226, 1.796, 22.975], [5.91, 7.043, 21.16], [4.789, 1.796, 21.448], [6.228, 8.793, 22.974], [8.703, -0.207, 18.47], [-0.209, 4.571, 16.927], [4.79, 8.793, 21.449], [4.515, 1.867, 19.275], [5.323, 1.127, 16.496], [-0.46, 1.795, 21.445], [8.602, 5.955, 15.09], [7.377, 3.545, 22.547], [0.654, 0.044, 21.157], [-0.142, 0.442, 15.32], [-0.458, 5.295, 21.448], [3.356, 3.728, 16.797], [5.008, 0.121, 18.285], [3.385, 7.05, 20.967], [3.416, 1.794, 22.916], [6.794, 8.326, 14.701], [6.8, 6.126, 13.204], [0.365, 2.388, 14.976], [5.434, 9.779, 13.168], [8.639, 0.661, 16.543], [0.704, 7.572, 15.619], [2.553, 3.669, 12.459], [4.872, 4.943, 16.251], [3.255, 8.962, 11.826], [8.185, 4.815, 16.73], [6.008, 2.953, 13.436], [9.373, 3.147, 13.869], [7.664, 2.841, 14.84], [1.515, 5.242, 15.629], [3.096, 1.57, 15.614], [5.984, 9.055, 17.201], [3.05, -0.026, 17.618], [8.856, 4.624, 12.494]]}, "run_times": ["melt and quench of 2 cells with the learned potential PET-MAD, 64 runs (162 atoms): 1,805 to 4,701 s each on 4 vCPUs (AMD EPYC, Intel Xeon).", "r²SCAN relaxation, 128 runs (162 atoms): 118 to 1,779 s each on 16 vCPUs (AMD EPYC, Intel Xeon).", "HSE06 single point, 4 runs (162 atoms): 430 to 992 s each on 16 vCPUs (AMD EPYC, Intel Xeon)."]}